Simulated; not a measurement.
{"formula": "YZn2In", "space_group": "Pmma", "property": "relaxed structure and formation energy", "method": {"name": "r²SCAN", "program": "dft", "known_error": "On alloys and other crystals with few anions or none in our tests, it missed measured formation enthalpies by 0.05 eV per atom and volumes by 1.5% on average. Its competing phases and elements may have used any of our builds. Put on one zero, their energies agreed within 0.13 meV per atom in nine of ten, but about one magnetic run in fifty ended in another state."}, "notes": ["A learned potential took the relaxation's first steps, and DFT finished it. No distortion of lower symmetry was looked for, except any that an order of spins or orbitals brings, so the crystal may be unstable against one.", "The hull is built from a list of measured and predicted phases of these elements, in the same method. Most of those were relaxed by a learned potential and then loosely by DFT, which in a few left the potential's cell as it was.", "In our tests the cohesive energies of 22 transition metals missed by 0.4 eV per atom on average, and a compound carries its elements' errors in proportion.", "The states at the Fermi level are averaged over about 0.1 eV.", "A label such as Zn1 counts that element's sites, in the structure's order.", "The formation energy is relative to hcp Y (ferromagnetic in r²SCAN, unlike the real metal; the moments lower that metal by about 40 meV per Y atom), hcp Zn and tetragonal In.", "Our list of phases has no other structure of this formula, so none was compared."], "caution": "Some of these results are doubtful; see the notes after them.", "structure": {"cell": {"a": 5.184, "b": 4.2, "c": 7.419}, "sites": [["Y", "2e", 0.25, 0, 0.3011], ["Zn", "2b", 0, 0.5, 0], ["Zn", "2e", 0.25, 0, 0.9007], ["In", "2f", 0.25, 0.5, 0.6434]], "relaxed_in": "r²SCAN", "before_relaxation": {"source": "a calculated one from the Alexandria database", "space_group": "Pmma", "cell": {"a": 5.225, "b": 4.247, "c": 7.495}, "sites": [["Y", "2e", 0.25, 0, 0.299], ["Zn", "2b", 0, 0.5, 0], ["Zn", "2e", 0.25, 0, 0.8997], ["In", "2f", 0.25, 0.5, 0.6379]]}}, "values": {"formation_energy_eV_per_atom": -0.398, "energy_above_hull_meV_per_atom": 85, "cohesive_energy_eV_per_atom": 2.76, "band_gap_eV": 0.0, "states_at_fermi_level_per_eV_per_atom": 0.33, "unenhanced_sommerfeld_coefficient_mJ_per_K2_per_mol_of_atoms": 0.78, "density_g_per_cm3": 6.88, "volume_Å3_per_atom": 20.19, "magnetic_order": "none", "dimensions_of_bonding": 3, "is_polar": false, "nearest_neighbours_Å": {"Zn–Zn": 2.58, "Zn–In": 2.84, "Y–Zn": 2.97}, "neighbours": {"Y": "7 Zn (1 at 2.97, 2 at 2.99 and 4 at 3.33 Å) and 6 In (2 at 3.29 and 4 at 3.36 Å)", "Zn1": "6 Zn (4 at 2.58 and 2 at 2.59 Å), 2 In at 2.95 Å and 4 Y at 3.33 Å [icosahedron]", "Zn2": "6 Zn (4 at 2.58 and 2 at 2.98 Å), 2 In at 2.84 Å and 3 Y (1 at 2.97 and 2 at 2.99 Å)", "In": "4 Zn (2 at 2.84 and 2 at 2.95 Å), 6 Y (2 at 3.29 and 4 at 3.36 Å) and 2 In at 3.35 Å"}, "shortest_distances_of_other_pairs_Å": {"Y–Y": 3.93}, "lowest_mixture_of_other_formulas": [{"formula": "YZnIn", "space_group": "P6_3mc", "share_of_atoms": 0.589, "formation_energy_eV_per_atom": -0.593, "structure_is_by_analogy": true}, {"formula": "Y2Zn17", "space_group": "R-3m", "share_of_atoms": 0.339, "formation_energy_eV_per_atom": -0.283, "structure_is_from": "the Materials Project"}, {"formula": "YIn3", "space_group": "Pm-3m", "share_of_atoms": 0.071, "formation_energy_eV_per_atom": -0.528, "structure_is_from": "the Materials Project"}], "energy_above_that_mixture_meV_per_atom": 85}, "notes_on_the_results": {"notes": ["In a separate calculation of its elastic constants at 0 K, a strain lowered the structure's energy, so it came out mechanically unstable. These values are for it undistorted.", "No lower state came from starting with parallel or opposed spins."]}, "run_times": {"relaxation_and_ground_state": ["The learned potential PET-MAD, first guess at the structure, which DFT may not use (8 atoms): 11 s on 4 vCPUs (AMD EPYC).", "r²SCAN single point, 10 runs (8 atoms): from 7 s (224 k-points, light settings) to 21 s (210 k-points, spin-polarised, light settings) on 4 vCPUs (AMD EPYC), summing to 1.9 min.", "r²SCAN single point, 4 runs (16 atoms, spin-polarised, light settings): from 6 s (120 k-points) to 10 s (112 k-points) on 16 vCPUs (AMD EPYC), summing to 32 s.", "r²SCAN relaxation (8 atoms, 240 k-points, 5 steps): 6 s on 16 vCPUs (AMD EPYC).", "r²SCAN single point with band energies (8 atoms, 280 k-points, bands at 240 k-points): 8 s on 16 vCPUs (AMD EPYC).", "Together these used 20 vCPU-minutes."]}}